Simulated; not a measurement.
{"formula": "K2TiP2", "space_group": "Ibam", "property": "spin–orbit splittings at the band edges", "method": {"name": "r²SCAN with spin–orbit coupling", "program": "dft", "known_error": "In our tests on 11 semiconductors with no atom heavier than tellurium, r²SCAN's split-off energies were typically 5% under the measured ones (in Carrier and Wei, arXiv:cond-mat/0403409), while its gaps are usually too narrow, and its spin splittings have had only one test against measurement (Sakano et al., arXiv:1205.3005)."}, "notes": ["The bands, and so the gap, were made self-consistent with spin–orbit coupling, with no atom moved.", "The crystal has an inversion, which with time reversal keeps every level twofold, so no band's spins are split.", "Coordinates of k are in the reciprocal axes of the conventional cell."], "caution": "The crystal's structure or ground state is in some doubt; see the notes after the results.", "structure": {"cell": {"a": 7.025, "b": 12.925, "c": 6.33}, "sites": [["K", "8j", 0.1466, 0.3479, 0], ["Ti", "4a", 0, 0, 0.25], ["P", "8j", 0.1807, 0.0969, 0]], "relaxed_in": "r²SCAN+rVV10", "starting_structure": "a calculated one from the Alexandria database"}, "values": {"r²SCAN_gap_without_the_coupling_eV": 0.67, "r²SCAN_gap_with_the_coupling_eV": 0.67, "valence_top_at": "near k = (0.17, 1, 0)", "conduction_bottom_at": "zone-boundary point k = (0, 1, 0)", "valence_spin_splitting_meV": 0, "valence_spin_splitting_coefficient_α_eV_Å": 0, "conduction_spin_splitting_meV": 0, "conduction_spin_splitting_coefficient_α_eV_Å": 0}, "ground_state": {"method": "r²SCAN+rVV10", "program": "dft", "energy_above_hull_meV_per_atom": 3, "magnetic_order": "none"}, "notes_on_the_results": {"notes": ["Without the coupling, the conduction edge at the zone-boundary point k = (0, 1, 0) has three levels within 275 meV. With it, the second pair of levels there lies 149 meV higher than the first, and the third 274 meV higher. The closest fit to one threefold level has a split-off energy of under 1 meV. That doesn't count as a value, since unrelated levels can fit so small an energy by chance.", "Without the coupling, the valence edge isn't a threefold level that lies clear of the other bands, so it gets no split-off energy.", "The remaining notes are on the crystal's structure and ground state.", "At its size, the gap in r²SCAN+rVV10 is typically 20 to 40% too narrow, by our tests, and can be under half the real one."]}, "run_times": {"this_property": ["r²SCAN single point, 2 runs (10 atoms): 6 s (32 k-points) and 7 s (128 k-points) on 4 vCPUs (AMD EPYC).", "r²SCAN single point with band energies (10 atoms, 75 k-points, bands at 96 k-points): 6 s on 16 vCPUs (AMD EPYC).", "r²SCAN single point with band energies (10 atoms, 75 k-points, bands at 11 k-points): 11 s on 4 vCPUs (Intel Xeon).", "r²SCAN+SOC single point with band energies (10 atoms, 72 k-points, with a search for the band edges over many further k-points): 10 s on 16 vCPUs (AMD EPYC).", "Together these used 5.9 vCPU-minutes."]}}